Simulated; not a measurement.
{"formula": "DyFeO3", "space_group": "Pnma", "property": "surface energy and band edges", "of": {"face": "(1 2 1)", "termination": "O, with 2 O at 0.12 Å, O at 0.22 Å and O at 0.54 Å beneath it as cut"}, "method": {"name": "r²SCAN+U (U = 2.5 eV on Fe) on a slab, with HSE06 for the band edges that are marked so", "program": "our DFT code", "known_error": "Magnets with a gap are untested, and on ten faces of other crystals ionisation energies were on average 0.8 eV too low in r²SCAN and 0.4 eV off in HSE06, and up to 1.7 and 1.1 too low. No slab in those tests had a U."}, "notes": ["The slab was started in the crystal's magnetic order, and no other was tried at the face.", "The band edges are the crystal's own, and leave out the face's states in the gap.", "The moments are sizes, for each element's outermost atoms, however deep those lie. Each is within a sphere whose radius is about 0.4 of its atom's shortest bond, so a change in that bond at the face changes the value by that alone.", "The cut breaks 14.4 Dy–O (2.27 to 2.69 Å) and 9.6 Fe–O (2.00 to 2.03 Å) bonds per nm², for the two new faces together.", "With a U, the d or f electrons at a face may have several states, and no other was sought.", "The band edges leave out the 4f levels of Dy, which may really lie in the gap and set the ionisation energy or the affinity.", "The slab is bare and stoichiometric. A learned potential (PET-OMat) chose its cut and starting positions, from which r²SCAN+U relaxed it, with its middle held. A reconstruction may have been missed.", "The remaining notes are on the crystal's structure and ground state.", "Dy is calculated as trivalent, with its 4f electrons held in the core, so their moment and levels are left out. Its PAW file is pslibrary's, regenerated with an added f projector that was set by agreement with VASP.", "In our tests on oxides, the gap in r²SCAN with a U missed measured ones by 0.5 eV on average, and was about as often too wide as too narrow.", "r²SCAN+U can choose the wrong magnetic order, or give one to a crystal that really has none."], "structure": {"cell": {"a": 5.599, "b": 7.617, "c": 5.272}, "sites": [["Dy", "4c", 0.0696, 0.25, 0.4803], ["Fe", "4a", 0, 0, 0], ["O", "4c", 0.4597, 0.25, 0.6132], ["O", "8d", 0.1956, 0.5581, 0.6928]], "relaxed_in": "r²SCAN+U (U = 2.5 eV on Fe)", "starting_structure": "a measured one from the Crystallography Open Database", "slab": {"atoms": 120, "thickness_A": 16.2, "surface_cell": {"a": 7.69, "b": 10.82, "gamma": 92.4}}}, "values": {"surface_energy_J_per_m2": 1.38, "ionisation_energy_eV": 6.56, "electron_affinity_eV": 3.87, "ionisation_energy_hse06_eV": 7.18, "electron_affinity_hse06_eV": 3.53, "gap_at_face_eV": 2.16, "filled_surface_states_above_valence_top_eV": 0.52, "tensile_surface_stress_averaged_over_directions_N_per_m": 1.4, "outer_atoms_move_out_from_slab_middle_A": {"O": -0.13}, "moment_within_spheres_of_topmost_atoms_μB": {"Fe": 3.75}, "their_moment_within_spheres_in_the_crystal_μB": {"Fe": 3.93}}, "ground_state": {"method": "r²SCAN+U", "program": "our DFT code", "energy_above_hull_meV_per_atom": 0, "magnetic_order_without_4f_moments": "antiferromagnetic"}, "run_times": {"this_property": ["The learned potential PET-OMat, first guess at the structure, which DFT may not use (20 atoms): 14 s on 4 vCPUs (AMD EPYC).", "The learned potential PET-OMat, screening and relaxations of candidate slabs, 4 runs: from 74 s (at most 96 atoms, 1 face) to 4.6 min (at most 96 atoms, 11 faces) on 16 vCPUs, summing to 12 min.", "Our DFT code, r²SCAN+U relaxation in a fixed cell, 8 runs (spin-polarised, cell with vacuum): from 45 s (40 atoms, 9 k-points, 7 steps) to 2.5 min (120 atoms, 6 k-points, 6 steps) on 16 vCPUs (AMD EPYC), summing to 10 min.", "Our DFT code, r²SCAN+U single point, 4 runs (spin-polarised): from 13 s (20 atoms, 60 k-points) to 4.1 min (80 atoms, 6 k-points, cell with vacuum) on 4 vCPUs, summing to 5.2 min.", "Our DFT code, r²SCAN+U single point, 11 runs (spin-polarised, cell with vacuum): from 15 s (40 atoms, 6 k-points) to 1.9 min (120 atoms, 6 k-points) on 16 vCPUs (AMD EPYC), summing to 7.6 min.", "Our DFT code, r²SCAN+U single point with band energies, 4 runs (spin-polarised, cell with vacuum): from 1.7 min (60 atoms, 12 k-points, bands at 22 k-points) to 3.6 min (120 atoms, 6 k-points, bands at 17 k-points) on 16 vCPUs (AMD EPYC), summing to 10 min.", "Our DFT code, r²SCAN+U single point with band energies (20 atoms, 32 k-points, bands at 1 k-point, spin-polarised): 17 s on 4 vCPUs (AMD EPYC).", "Our DFT code, HSE06 single point with band energies (20 atoms, 32 k-points, bands at 1 k-point, spin-polarised): 2.6 min on 16 vCPUs (AMD EPYC).", "Our DFT code, HSE06 single point (80 atoms, 4 k-points, spin-polarised, cell with vacuum): 91 min on 32 vCPUs (AMD EPYC).", "Our DFT code, HSE06 single point, 3 runs (40 atoms, 6 k-points, spin-polarised, cell with vacuum): 23 to 33 min each on 16 vCPUs (AMD EPYC), summing to 88 min.", "Together these used 84 vCPU-hours.", "These runs were for 4 cuts of its faces together."]}}